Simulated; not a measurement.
{"formula": "Li3GaH6", "space_group": "P2_1/c", "property": "spin–orbit splittings at the band edges", "method": {"name": "r²SCAN with spin–orbit coupling", "program": "dft", "known_error": "In our tests on 11 semiconductors with no atom heavier than tellurium, r²SCAN's split-off energies were typically 5% under the measured ones (in Carrier and Wei, arXiv:cond-mat/0403409), while its gaps are usually too narrow, and its spin splittings have had only one test against measurement (Sakano et al., arXiv:1205.3005)."}, "notes": ["The bands, and so the gap, were made self-consistent with spin–orbit coupling, with no atom moved.", "The crystal has an inversion, which with time reversal keeps every level twofold, so no band's spins are split.", "Coordinates of k are in the reciprocal axes of the conventional cell.", "The remaining notes are on the crystal's structure and ground state.", "The gap in r²SCAN is typically 20 to 30% too narrow, by our tests."], "structure": {"cell": {"a": 4.703, "b": 5, "c": 8.52, "beta": 124.35}, "sites": [["Li", "2a", 0, 0, 0], ["Li", "4e", 0.24, 0.0614, 0.7254], ["Ga", "2d", 0.5, 0, 0.5], ["H", "4e", 0.1427, 0.0728, 0.2687], ["H", "4e", 0.2342, 0.6751, 0.0428], ["H", "4e", 0.4175, 0.2079, 0.0882]], "relaxed_in": "r²SCAN", "starting_structure": "a guess, made by putting other elements into a known structure and scaling its cell"}, "values": {"r²SCAN_gap_without_the_coupling_eV": 2.81, "r²SCAN_gap_with_the_coupling_eV": 2.8, "valence_top_at": "near k = (0.04, 0.08, 0)", "conduction_bottom_at": "Γ", "valence_spin_splitting_meV": 0, "valence_spin_splitting_coefficient_α_eV_Å": 0, "conduction_spin_splitting_meV": 0, "conduction_spin_splitting_coefficient_α_eV_Å": 0}, "ground_state": {"method": "r²SCAN", "program": "dft", "energy_above_hull_meV_per_atom": 85, "magnetic_order": "none"}, "notes_on_the_results": {"notes": ["Without the coupling, neither edge is a threefold level that lies clear of the other bands, so no split-off energy is given.", "The remaining notes are on the crystal's structure and ground state.", "Another structure of this formula, one built by analogy with a form of Li₃AlH₆, in space group R-3, lies 8 meV per atom below the crystal."]}, "run_times": {"this_property": ["r²SCAN+SOC single point with band energies (20 atoms, 60 k-points, with a search for the band edges over many further k-points): 7 s on 16 vCPUs (Intel Xeon)."]}}